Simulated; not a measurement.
{"formula": "CrPd5As", "space_group": "P4/mmm", "property": "surface energy and work function", "of": {"face": "(0 0 1)", "termination": "half a plane of As, with 2 Pd at 1.52 Å beneath it as cut"}, "method": {"name": "r²SCAN on a slab", "program": "dft", "known_error": "In our r²SCAN tests on four faces of Fe and Ni, work functions were 0.25 to 1.0 eV too low, and Fe's mean surface energy matched measurement; other magnets' are untested."}, "notes": ["The slab was started in the crystal's magnetic order, and no other was tried at the face.", "The surface stress is rough: in our test on one face of a metal, it went from 0.8 to 1.9 N/m with the mesh and the thickness.", "The moments are sizes, for each element's outermost atoms, however deep those lie. Each is within a sphere whose radius is about 0.4 of its atom's shortest bond, so a change in that bond at the face changes the value by that alone.", "The cut leaves half of one plane on each side, and a face that ends in a whole plane can have very different values.", "The cut breaks 25.6 Pd–As (2.49 Å) and 12.8 Pd–Pd (3.04 Å) bonds per nm², for the two new faces together.", "The slab is bare and stoichiometric. A learned potential (PET-OMat) chose its cut and starting positions, from which r²SCAN relaxed it. A reconstruction may have been missed, and no other thickness was tried.", "The remaining notes are on the crystal's structure and ground state.", "r²SCAN can give a metal moments that are too large, or that the real one lacks, and can choose the wrong order."], "structure": {"cell": {"a": 3.954, "c": 6.969}, "sites": [["Cr", "1a", 0, 0, 0], ["Pd", "1c", 0.5, 0.5, 0], ["Pd", "4i", 0, 0.5, 0.282], ["As", "1d", 0.5, 0.5, 0.5]], "relaxed_in": "r²SCAN", "starting_structure": "a calculated one from the Open Quantum Materials Database", "slab": {"atoms": 28, "thickness_A": 13.9, "surface_cell": {"a": 5.59, "b": 5.59, "gamma": 90.0}}}, "values": {"surface_energy_J_per_m2": 1.21, "work_function_eV": 5.04, "tensile_surface_stress_averaged_over_directions_N_per_m": 1.4, "outer_atoms_move_out_from_slab_middle_A": {"As": -0.27}, "moment_within_spheres_of_topmost_atoms_μB": {"Cr": 3.43}, "their_moment_within_spheres_in_the_crystal_μB": {"Cr": 3.54}}, "ground_state": {"method": "r²SCAN", "program": "dft", "energy_above_hull_meV_per_atom": 0, "magnetic_order": "antiferromagnetic"}, "notes_on_the_results": {"notes": ["Another cut of this face gives 1.35 J/m², as the mean of its two sides."]}, "run_times": {"this_property": ["The learned potential PET-OMat, first guess at the structure, which DFT may not use (14 atoms): 10 s on 4 vCPUs (AMD EPYC).", "The learned potential PET-OMat, screening and relaxations of candidate slabs, 3 runs (at most 96 atoms): from 40 s (1 face) to 2.7 min (12 faces) on 16 vCPUs, summing to 4.2 min.", "r²SCAN relaxation in a fixed cell, 5 runs (spin-polarised, cell with vacuum): from 59 s (28 atoms, 49 k-points, 3 steps) to 9.2 min (84 atoms, 15 k-points, 4 steps) on 16 vCPUs (Intel Xeon), summing to 20 min.", "r²SCAN single point, 9 runs (spin-polarised): from 34 s (14 atoms, 10×10×10 k-mesh) to 9.8 min (84 atoms, 28 k-points, cell with vacuum) on 16 vCPUs, summing to 36 min.", "Together these used 16 vCPU-hours.", "These runs were for 5 cuts of its faces together."]}}